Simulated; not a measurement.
{"formula": "Y2Ni2Ir5", "space_group": "R-3m", "property": "Mössbauer parameters", "of": {"nucleus": "193Ir"}, "method": {"name": "r²SCAN", "program": "dft", "known_error": "These runs use's own PAW data, which differ from the ground state's."}, "notes": ["Spin–orbit coupling is left out, which can move the gradients at and beside Ir. In our tests it moved some heavy elements' by next to nothing, and Bi's in Bi₂Se₃ by over half."], "values": {"sites": {"Ir1": {"isomer_shift_mm_per_s": 1.02, "quadrupole_splitting_mm_per_s": -2.51, "Vzz_1e21_V_per_m2": -16.3, "asymmetry": 0, "Vzz_axis": "along c"}, "Ir2": {"isomer_shift_mm_per_s": 1.26, "quadrupole_splitting_mm_per_s": -3.05, "Vzz_1e21_V_per_m2": -19.6, "asymmetry": 0.22, "Vzz_axis": "at right angles to c"}, "Ir3": {"isomer_shift_mm_per_s": 1.29, "quadrupole_splitting_mm_per_s": -3.22, "Vzz_1e21_V_per_m2": -20.8, "asymmetry": 0.07, "Vzz_axis": "at 41° to its shortest bond (to Ni)"}}, "mean_isomer_shift_mm_per_s": 1.25}, "structure": {"cell": {"a": 5.237, "c": 37.224}, "sites": [["Y", "6c", 0, 0, 0.3523], ["Y", "6c", 0, 0, 0.4498], ["Ni", "6c", 0, 0, 0.1125], ["Ni", "6c", 0, 0, 0.2205], ["Ir", "3a", 0, 0, 0], ["Ir", "9d", 0.5, 0, 0.5], ["Ir", "18h", 0.1655, 0.8345, 0.7257]], "relaxed_in": "r²SCAN", "starting_structure": "a guess, made by putting other elements into another crystal's structure, and relaxing or resizing it with learned potentials"}, "ground_state": {"method": "r²SCAN", "program": "dft", "energy_above_hull_meV_per_atom": 0, "magnetic_order": "none"}, "notes_on_the_results": {"notes": ["The parameters are for atoms at rest. Velocities are for the γ ray of 73 keV. The splitting has the sign of eQVzz, for the ground level's tabulated quadrupole moment Q of +751 mb (Stone, IAEA, INDC(NDS)-0833, 2021). A site's number counts its element's sites in the structure's order.", "By Löwdin's projections in the DFT code, Ir1's d orbitals hold 7.98 electrons, and dxy + dx²−y² − (dxz + dyz)/2 − dz² is +0.29, with z along the axis of Vzz; Ir2's d orbitals hold 8.00 electrons, and dxy + dx²−y² − (dxz + dyz)/2 − dz² is +0.24, with z along the axis of Vzz; Ir3's d orbitals hold 7.99 electrons, and dxy + dx²−y² − (dxz + dyz)/2 − dz² is +0.25, with z along the axis of Vzz. These counts move charge from anions to cations, so they compare only between sites with like neighbours, and to about 0.03 electron. A positive imbalance makes Vzz more positive, but uneven p orbitals, which aren't counted, often outweigh it.", "The isomer shift is against Ir metal, from the density at the nucleus by a straight line that is fitted to the measured shifts of 7 sites. So few sites make the known error itself unsure, and five of them are complex ions, which we calculated in salts of our own choice."]}, "run_times": {"this_property": ["r²SCAN single point with electric field gradients (18 atoms, 722 k-points): 87 s on 4 vCPUs (Intel Xeon).", "r²SCAN single point with electric field gradients on a coarser k-mesh as a check (18 atoms, 392 k-points): 2.2 min on 4 vCPUs (Intel Xeon).", "r²SCAN single point (18 atoms, 392 k-points): 38 s on 16 vCPUs (Intel Xeon).", "Together these used 25 vCPU-minutes."]}}